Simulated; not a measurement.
{"formula": "Sc3CoCu", "space_group": "Fmmm", "property": "plasma frequency and Fermi velocity", "method": {"name": "r²SCAN", "program": "The DFT code and BoltzTraP2 26.3.1", "known_error": "In our tests on 28 metals, its plasma frequencies missed the measured ones by 13% in the median and were mostly too high, most of all in the magnets Fe and FeSn, at 1.7 and 2.6 times the measured."}, "notes": ["BoltzTraP2 interpolated the bands from 1352 irreducible k-points. The sums over the Fermi surface are at 300 K, without spin–orbit coupling. The plasma frequency is Drude's, unscreened. All electrons are taken to have one mean free path λ, which isn't calculated. Correlations that make electrons heavier are left out.", "These are the figures of the magnetic order that is given, and can change much with that order.", "The remaining notes are on the crystal's structure and ground state.", "r²SCAN puts the magnetic metals Cr, Fe and Co too low in energy beside many of their compounds, so one that has been made can seem unstable, most of all where that element is among its competing phases."], "caution": "The crystal's structure or ground state is in some doubt; see the notes after the results.", "structure": {"cell": {"a": 5.707, "b": 8.612, "c": 14.579}, "sites": [["Sc", "8i", 0, 0, 0.1952], ["Sc", "16m", 0, 0.1865, 0.3965], ["Co", "8f", 0.25, 0.25, 0.25], ["Cu", "8g", 0.2024, 0, 0]], "relaxed_in": "r²SCAN", "starting_structure": "a calculated one from the Alexandria database"}, "values": {"plasma_frequency_eV": 2.5, "rms_fermi_velocity_1e5_m_per_s": 2.65, "resistivity_times_mean_free_path_1e-16_ohm_m2": 22.3, "lowest_plasma_frequency_eV": 2.15, "highest_plasma_frequency_eV": 2.74, "resistivity_times_mean_free_path_along_best_axis_1e-16_ohm_m2": 19.1, "resistivity_times_mean_free_path_along_worst_axis_1e-16_ohm_m2": 28.5}, "ground_state": {"method": "r²SCAN", "program": "dft", "energy_above_hull_meV_per_atom": 74, "magnetic_order": "antiferromagnetic", "kind_of_order_is_decided_in_this_method": false}, "notes_on_the_results": {"notes": ["The plasma frequency is 2.74 eV along a, 2.59 along c and 2.15 along b, with a root mean square of 2.50. On their own k-mesh, these sums have 0.61 states per eV and atom at the Fermi level.", "The resistivity times λ is 19.1 × 10⁻¹⁶ Ω m² along a, 21.2 along c and 28.5 along b, with a harmonic mean of 22.3.", "The remaining notes are on the crystal's structure and ground state.", "The magnetic order is undecided, since the lowest states are too close to rank with confidence. DFT often gives a metal weak moments that the real one lacks, so this one's may not be real."]}, "run_times": {"this_property": ["r²SCAN single point with band energies, 9 runs (10 atoms, 480 k-points, spin-polarised): from 53 s (bands at 79 k-points) to 1.7 min (bands at 451 k-points) on 16 vCPUs (AMD EPYC), summing to 12 min.", "BoltzTraP2, band interpolation and Boltzmann transport, 4 runs (10 atoms): from 3 s (12 bands, 79 irreducible k-points) to 11 s (14 bands, 1,352 irreducible k-points) on 4 vCPUs (AMD EPYC), summing to 22 s.", "Together these used 3.3 vCPU-hours."]}}